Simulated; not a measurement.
{"formula": "RbSm3F10", "space_group": "Fm-3m", "property": "effective masses", "method": {"name": "r²SCAN without spin–orbit coupling or phonons, as the bare bands' conductivity masses, averaged over each edge's carriers at 300 K", "program": "Our DFT code and BoltzTraP2 26.3.1"}, "notes": ["The distance to the next band is the least at one k-point, among the states within 0.1 eV of the edge.", "Real 4f levels, which are left out, can lie within the gap, and then take the place of a band edge.", "The remaining notes are on the crystal's structure and ground state.", "Sm is calculated as trivalent, with its 4f electrons held in the core, so their moment and levels are left out. Its PAW file is pslibrary's, regenerated with an added f projector that was set by agreement with VASP.", "Sm's empty 4f level may really lie below the conduction band, and narrow the gap.", "The gap in r²SCAN is usually too narrow, unless a real 4f level lies inside it."], "caution": "Some of these results are doubtful; see the notes after them.", "values": {"electron_mass_mₑ": 1.2, "electron_density_of_states_mass_mₑ": 1.1, "effective_density_of_conduction_states_at_300_K_per_cm3": 3e+19, "conduction_bottom_at": "Γ", "distance_to_the_next_conduction_band_eV": 0.99, "hole_mass_mₑ": 24, "hole_density_of_states_mass_mₑ": 24, "effective_density_of_valence_states_at_300_K_per_cm3": 3e+21, "valence_top_at": "Γ", "distance_to_the_next_valence_band_eV": 0.0}, "structure": {"cell": {"a": 11.871}, "sites": [["Rb", "8c", 0.25, 0.25, 0.25], ["Sm", "24e", 0.2604, 0, 0], ["F", "32f", 0.3892, 0.3892, 0.3892], ["F", "48h", 0, 0.1659, 0.1659]], "relaxed_in": "r²SCAN", "starting_structure": "a measured one from the Crystallography Open Database"}, "ground_state": {"method": "r²SCAN", "program": "our DFT code", "energy_above_hull_meV_per_atom": 0, "magnetic_order_without_4f_moments": "none"}, "notes_on_the_results": {"notes": ["Three bands meet at the valence top."], "on_the_method": {"known_error": "We have no test on bands as narrow as its holes', whose masses depend strongly on the functional, and whose real carriers often hop as small polarons."}}, "run_times": {"this_property": ["Our DFT code, r²SCAN single point with band energies, 2 runs (28 atoms, 3×3×3 k-mesh): 13 s (bands at 10 k-points) and 19 s (bands at 14 k-points) on 4 vCPUs (AMD EPYC).", "Our DFT code, r²SCAN single point with band energies, 3 runs (28 atoms, 3×3×3 k-mesh): from 14 s (bands at 54 k-points) to 44 s (bands at 320 k-points) on 16 vCPUs (AMD EPYC), summing to 91 s.", "BoltzTraP2, band interpolation and Boltzmann transport (28 atoms, 15 bands, 54 irreducible k-points): 6 s on 4 vCPUs (AMD EPYC).", "Together these used 27 vCPU-minutes."]}}